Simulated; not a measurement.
{"formula": "KCa2Cd2Sb3", "space_group": "Pnma", "property": "band gap", "method": {"name": "HSE06, without phonons or spin–orbit coupling, but for the values that name the coupling", "program": "dft", "known_error": "In our tests on 27 semiconductors to which it gave under 1 eV, HSE06 missed the measured gap by 0.2 eV on average."}, "notes": ["The change that spin–orbit coupling makes to the gap is from HSE06 made self-consistent with it.", "In our tests on 16 gaps under 4 eV, HSE06 with the coupling was 0.2 eV narrower than measured on average, and it can be 1 eV narrower in an ionic crystal.", "The remaining notes are on the crystal's structure and ground state.", "The ground state's band edges weren't searched for again with spin–orbit coupling, so its gap with that may be too wide. The ground state's two gaps alone don't show whether spin–orbit coupling has inverted the bands."], "values": {"band_gap_eV": 0.55, "gap_type": "direct", "valence_top_at": "Γ", "conduction_bottom_at": "Γ", "least_direct_gap_eV": 0.55, "band_gap_with_spin_orbit_eV": 0.33, "least_direct_gap_with_spin_orbit_eV": 0.33}, "structure": {"cell": {"a": 12.309, "b": 4.757, "c": 15.928}, "sites": [["K", "4c", 0.0885, 0.25, 0.0402], ["Ca", "4c", 0.143, 0.25, 0.7767], ["Ca", "4c", 0.3987, 0.25, 0.9223], ["Cd", "4c", 0.1236, 0.25, 0.2798], ["Cd", "4c", 0.2027, 0.25, 0.5729], ["Sb", "4c", 0.2909, 0.25, 0.4072], ["Sb", "4c", 0.3873, 0.25, 0.6888], ["Sb", "4c", 0.418, 0.25, 0.1233]], "relaxed_in": "r²SCAN+rVV10", "starting_structure": "a calculated one from the Materials Project"}, "ground_state": {"method": "r²SCAN+rVV10", "program": "dft", "energy_above_hull_meV_per_atom": 0, "band_gap_eV": 0.34, "band_gap_with_spin_orbit_eV": 0.15, "magnetic_order": "none"}, "run_times": {"this_property": ["HSE06 single point with band energies, 2 runs (32 atoms): 33 s (6 k-points, bands at 3 k-points) and 34 s (10 k-points, bands at 2 k-points) on 32 vCPUs (AMD EPYC).", "HSE06+SOC single point (32 atoms, 10 k-points): 5.3 min on 32 vCPUs (AMD EPYC).", "HSE06+SOC single point with band energies, 2 runs (32 atoms, 10 k-points, bands at 5 k-points): 9.3 to 11 min each on 32 vCPUs (AMD EPYC).", "Together these used 14 vCPU-hours."]}}